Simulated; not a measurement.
{"formula": "TlGaZrBr6", "space_group": "P-31c", "property": "orbital make-up of the electronic states", "method": {"name": "r²SCAN+rVV10, with Löwdin's projections of the states", "program": "our DFT code", "known_error": "In our tests on 61 crystals, our DFT code and VASP agreed within 0.05 eV on a centre and 1 point on a share nine times in ten, but another choice of orbitals often changes a share by 10 to 60% of itself, and typically moves a centre by 0.1 eV, or by 0.3 for an early metal's d and 0.7 for a metal's p."}, "notes": ["Our DFT code projects the states on free atoms' orbitals, made orthogonal by Löwdin's method, and our own script averages over energy, so counts and shares are approximate.", "A shell's centre is the mean energy of the middle 80% of its filled states, over all its element's atoms, and its marks are the means around their 10% and 90% points. Its count includes its share of the bonds, so a formally empty shell has one too.", "Energies are from the valence-band top, and states are counted down to −17 eV. A shell may have gaps between its marks, so its centre is a mean and needn't be a level. Weight in a distant band can pull a mark far out, and the centre too.", "The shares of the highest filled and the lowest empty state are means over any states that are degenerate with them. Those within 0.3 eV can differ, since a flatter band nearby can outweigh that state.", "The rest of the states lies in shells that aren't named, such as most elements' outer s, or in no orbital, as between the atoms. Most metals' empty p shells aren't projected on, so their neighbours' counts and shares take in part of that weight.", "These states are calculated without spin–orbit coupling, which would split Br 4p and Tl 6p.", "The remaining notes are on the crystal's structure and ground state.", "The gap of a halide in r²SCAN+rVV10 is typically 25 to 35% too narrow, by our tests."], "structure": {"cell": {"a": 7.485, "c": 12.866}, "sites": [["Tl", "2b", 0, 0, 0], ["Ga", "2c", "1/3", "2/3", 0.25], ["Zr", "2d", "2/3", "1/3", 0.25], ["Br", "12i", 0.0382, 0.3874, 0.6316]], "relaxed_in": "r²SCAN+rVV10", "starting_structure": "a calculated one from the Alexandria database"}, "values": {"filled_shells": {"Tl 6s": {"electrons_per_atom": 2.0, "centre_eV": -3.98, "lower_mark_eV": -5.3, "upper_mark_eV": -1.0}, "Tl 6p": {"electrons_per_atom": 0.8, "centre_eV": null, "lower_mark_eV": null, "upper_mark_eV": -1.8}, "Ga 4s": {"electrons_per_atom": 1.9, "centre_eV": -2.85, "lower_mark_eV": -5.1, "upper_mark_eV": -0.1}, "Ga 4p": {"electrons_per_atom": 1.0, "centre_eV": null, "lower_mark_eV": null, "upper_mark_eV": -1.8}, "Zr 4d": {"electrons_per_atom": 2.5, "centre_eV": null, "lower_mark_eV": null, "upper_mark_eV": -1.5}, "Br 4p": {"electrons_per_atom": 5.3, "centre_eV": -2.49, "lower_mark_eV": -4.0, "upper_mark_eV": -1.2}}, "shares_within_0.3_eV_of_the_valence_band_top_percent": {"Br 4p": 50, "Ga 4s": 38, "Zr 4d": 8, "Tl 6s": 1, "Tl 6p": 1, "the rest": 2}, "shares_within_0.3_eV_of_the_conduction_band_bottom_percent": {"Zr 4d": 78, "Br 4p": 13, "Tl 6p": 4, "Ga 4p": 2, "the rest": 2}, "shares_of_the_highest_filled_state_percent": {"Br 4p": 50, "Ga 4s": 31, "Zr 4d": 10, "Tl 6s": 8, "the rest": 1}, "shares_of_the_lowest_empty_state_percent": {"Zr 4d": 77, "Tl 6p": 10, "Br 4p": 9, "Ga 4p": 1, "the rest": 2}}, "ground_state": {"method": "r²SCAN+rVV10", "program": "our DFT code", "energy_above_hull_meV_per_atom": 64, "magnetic_order": "none"}, "notes_on_the_results": {"notes": ["Part of Tl 6p lies far down, among the s bands, which pull its lower mark down to −14.7 eV, and can pull its centre too, which comes out at −5.12 eV, so neither is given as a value.", "Part of Ga 4p lies far down, among the s bands, which pull its lower mark down to −14.7 eV, and can pull its centre too, which comes out at −4.85 eV, so neither is given as a value.", "Part of Zr 4d lies far down, among the s bands, which pull its lower mark down to −10.3 eV, and can pull its centre too, which comes out at −3.47 eV, so neither is given as a value."]}, "run_times": {"this_property": ["Our DFT code, r²SCAN+rVV10 single point with density of states (18 atoms, 48 k-points, 405-point k-mesh for the density of states): 34 s on 16 vCPUs (Intel Xeon)."]}}